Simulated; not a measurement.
{"formula": "Ba2CuGa3Al4", "space_group": "P-4m2", "property": "vacancy", "of": {"defect": "Cu vacancy", "charge": 0}, "method": {"name": "r²SCAN supercell, relaxed in a fixed cell", "program": "dft", "known_error": "In 25 pure metals the vacancy's energy was 0.3 eV from the measured one on average and up to 1.1 eV off; no alloy or metallic compound was checked, and of magnetic compounds only two oxides, whose O vacancies were 0.3 and 0.9 eV too high."}, "notes": ["It is in a supercell of 50 atoms that repeats every 10.0 Å.", "In the compound the chemical potential of Cu is at most its element's, and wherever it is lower, the vacancy costs less by as much."], "values": {"formation_energy_with_its_atom_put_in_its_element_eV": 0.35, "the_same_with_no_atom_moved_eV": 0.79, "element_as": "fcc Cu (space group Fm-3m)", "change_of_net_moment_muB": 0.0}, "structure": {"cell": {"a": 4.468, "c": 11.08}, "sites": [["Ba", "2g", 0, 0.5, 0.2457], ["Cu", "1a", 0, 0, 0], ["Ga", "1b", 0.5, 0.5, 0], ["Ga", "2g", 0, 0.5, 0.6357], ["Al", "1c", 0.5, 0.5, 0.5], ["Al", "1d", 0, 0, 0.5], ["Al", "2g", 0, 0.5, 0.8824]], "relaxed_in": "r²SCAN", "starting_structure": "a calculated one from the Alexandria database"}, "ground_state": {"method": "r²SCAN", "program": "dft", "energy_above_hull_meV_per_atom": 61, "magnetic_order": "none"}, "notes_on_the_results": {"notes": ["Relaxing moves the nearest atoms: 4 Al by 0.24 Å outwards.", "A learned potential (PET-OMat) gave DFT its first guess. It also pushed the atoms around this vacancy to look for other minima, and the lowest that it reached in that way led DFT to a higher form. From the undistorted crystal, DFT reached the same energy. Also relaxed: the same site from a pushed guess, 0.37 eV higher (its largest move is Al's 2.30 Å and its shortest new contact is Al–Al at 2.73 Å). That comparison is only on the relaxation's coarser k-points."]}, "run_times": {"this_property": ["The learned potential PET-OMat, relaxations of a supercell with a vacancy (49 atoms, 1 defect position): 53 s on 16 vCPUs (AMD EPYC).", "r²SCAN relaxation in a fixed cell, 4 runs (18 k-points): from 41 s (49 atoms, 4 steps) to 1.7 min (49 atoms, 7 steps) on 16 vCPUs (Intel Xeon), summing to 5.3 min.", "r²SCAN single point, 9 runs: from 39 s (49 atoms, 18 k-points, spin-polarised) to 5.1 min (50 atoms, 144 k-points) on 16 vCPUs, summing to 18 min.", "r²SCAN single point, 2 runs (10 atoms): 31 s (90 k-points) and 3.5 min (720 k-points) on 4 vCPUs (Intel Xeon).", "Together these used 6.6 vCPU-hours.", "Its runs, timed or not, include those on the perfect crystal, but not any shared ones behind its element's energy."]}}